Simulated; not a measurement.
{"formula": "NaHg2TcO4", "space_group": "I-4m2", "property": "spin–orbit splittings at the band edges", "method": {"name": "r²SCAN with spin–orbit coupling", "program": "dft", "known_error": "In our tests on 11 semiconductors with no atom heavier than tellurium, r²SCAN's split-off energies were typically 5% under the measured ones (in Carrier and Wei, arXiv:cond-mat/0403409), while its gaps are usually too narrow, and its spin splittings have had only one test against measurement (Sakano et al., arXiv:1205.3005)."}, "notes": ["The bands, and so the gap, were made self-consistent with spin–orbit coupling, with no atom moved.", "Coordinates of k are in the reciprocal axes of the conventional cell.", "The remaining notes are on the crystal's structure and ground state.", "The gap in r²SCAN+rVV10 is typically 20 to 30% too narrow, by our tests."], "values": {"r²SCAN_gap_without_the_coupling_eV": 1.74, "r²SCAN_gap_with_the_coupling_eV": 1.75, "valence_top_at": "Γ", "conduction_bottom_at": "near k = (0.25, 0, 0)", "valence_spin_splitting_meV": 0, "valence_spin_splitting_coefficient_α_eV_Å": "under 0.05", "conduction_spin_splitting_meV": 6}, "structure": {"cell": {"a": 6.585, "c": 8.332}, "sites": [["Na", "2a", 0, 0, 0], ["Hg", "2b", 0, 0, 0.5], ["Hg", "2c", 0, 0.5, 0.25], ["Tc", "2d", 0, 0.5, 0.75], ["O", "8i", 0.2886, 0, 0.131]], "relaxed_in": "r²SCAN+rVV10", "starting_structure": "a calculated one from the Alexandria database"}, "ground_state": {"method": "r²SCAN+rVV10", "program": "dft", "energy_above_hull_meV_per_atom": 122, "magnetic_order": "none"}, "notes_on_the_results": {"notes": ["Without the coupling, neither edge is a threefold level that lies clear of the other bands, so no split-off energy is given.", "Spins at the valence edge: the band's two branches lie within 1 meV of each other. Near Γ they have no splitting that is linear in k, or one with a coefficient under 0.05 eV Å.", "Spins at the conduction edge: the band's two branches lie 6.4 meV apart. The edge is a valley away from the k-points at which time reversal makes them meet, so it has no linear coefficient."]}, "run_times": {"this_property": ["r²SCAN single point, 2 runs (8 atoms): 9 s (75 k-points) and 14 s (192 k-points) on 4 vCPUs (Intel Xeon).", "r²SCAN single point with band energies, 2 runs (8 atoms, 75 k-points): 9 s (bands at 60 k-points) and 12 s (bands at 15 k-points) on 4 vCPUs.", "r²SCAN+SOC single point with band energies (8 atoms, 75 k-points, with a search for the band edges over many further k-points): 17 s on 16 vCPUs (Intel Xeon).", "Together these used 7.5 vCPU-minutes."]}}